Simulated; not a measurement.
{"formula": "GdYbRh2B2N2", "space_group": "P4mm", "property": "Bader charges", "method": {"name": "r²SCAN, with Bader's analysis of the density", "program": "our DFT code", "known_error": "In our tests on over 100 crystals, our DFT code's and VASP's mean charges of an element differed by 0.01 e in the median, and by about 0.3 e at most, in perchlorates, where our DFT code's match a calculation with all the electrons."}, "notes": ["A Bader charge is not an oxidation state: in a salt it's usually smaller, and in an alloy it also counts how the atoms share the space.", "Our own script averages the atoms' charges, and gives any maximum of the density on a bond between two like atoms of a non-metal or metalloid to those atoms.", "Electrons between the atoms, as in an electride, count as an atom's unless the density has a maximum there.", "The values leave out spin–orbit coupling.", "The remaining notes are on the crystal's structure and ground state.", "r²SCAN binds trivalent Yb too weakly, by about 0.6 eV for each Yb atom beyond its usual error, and divalent YbCl₂ by 0.4, in our tests against measurement. It also puts Yb's filled 4f levels too high, which narrows the gap of a compound of divalent Yb or closes it.", "r²SCAN can give a metal moments that are too large, or that the real one lacks, and can choose the wrong order."], "structure": {"cell": {"a": 3.714, "c": 7.406}, "sites": [["Gd", "1a", 0, 0, 0], ["Yb", "1b", 0.5, 0.5, 0.3282], ["Rh", "2c", 0.5, 0, 0.6641], ["B", "1a", 0, 0, 0.5078], ["B", "1b", 0.5, 0.5, 0.8205], ["N", "1a", 0, 0, 0.3129], ["N", "1b", 0.5, 0.5, 0.0178]], "relaxed_in": "r²SCAN", "starting_structure": "a calculated one from the Open Quantum Materials Database"}, "values": {"mean_charges_e": {"Gd": 1.86, "Yb": 1.69, "Rh": -0.53, "B": 0.81, "N": -2.06}, "mean_basin_volumes_Å3": {"Gd": 15.3, "Yb": 14.0, "Rh": 15.9, "B": 5.3, "N": 15.2}}, "ground_state": {"method": "r²SCAN", "program": "our DFT code", "energy_above_hull_meV_per_atom": 0, "magnetic_order": "antiferromagnetic"}, "notes_on_the_results": {"notes": ["The remaining notes are on the crystal's structure and ground state.", "Spin–orbit coupling takes the ground state's density of states at the Fermi level from 0.67 to 0.81 per eV per atom."]}, "run_times": {"this_property": ["Our DFT code, r²SCAN single point with Bader charges (16 atoms, 500 k-points, spin-polarised): 10 min on 32 vCPUs (Intel Xeon)."]}}